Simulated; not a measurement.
{"formula": "La2Ti3O9", "space_group": "C2/m", "property": "point defect", "of": {"defect": "Ti vacancy", "site": ["Ti", "4i", 0.4182, 0, 0.7553]}, "method": {"name": "r²SCAN supercell at one k-point, searched from several starting structures in PBEsol, corrected for its size, and set against HSE06's band edges", "program": "VASP 6.6.1, with our DFT code for the band edges and the permittivity, and pydefect 0.10.1 for the correction", "known_error": "This sort of defect wasn't checked systematically, but donors' levels deeper than 0.1 eV were 0.4 eV from measured ones on average, and anion vacancies' 0.6 eV; formation energies were 0.5 eV off for Schottky and Frenkel pairs, nearly all in halides, and a like calculation of neutral oxygen vacancies was 0.8 eV off."}, "notes": ["Only the nearest neighbours are listed, so longer bonds may be left out.", "The remaining notes are on the crystal's structure and ground state.", "The gap in r²SCAN is typically 20 to 30% too narrow, by our tests."], "caution": "Some of these results are doubtful; see the notes after them.", "structure": {"cell": {"a": 16.408, "b": 5.463, "c": 9.528, "beta": 125}, "sites": [["La", "2a", 0, 0, 0], ["La", "2d", 0, 0.5, 0.5], ["La", "4i", 0.1683, 0, 0.5017], ["Ti", "4i", 0.0907, 0, 0.76], ["Ti", "4i", 0.2477, 0, 0.2323], ["Ti", "4i", 0.4182, 0, 0.7553], ["O", "2b", 0, 0.5, 0], ["O", "2c", 0, 0, 0.5], ["O", "4i", 0.1543, 0, 0.9972], ["O", "4i", 0.3293, 0, 0.5001], ["O", "8j", 0.0083, 0.242, 0.2669], ["O", "8j", 0.1591, 0.2511, 0.7263], ["O", "8j", 0.1665, 0.2397, 0.2588]], "relaxed_in": "r²SCAN", "starting_structure": "a calculated one from the Materials Project"}, "values": {"stable_charges": null, "transition_levels": null, "formation_energy_with_fermi_level_at_valence_band_top_eV": null, "formation_energy_with_fermi_level_in_mid_gap_eV": null}, "ground_state": {"method": "r²SCAN", "program": "our DFT code", "energy_above_hull_meV_per_atom": 31, "magnetic_order": "none"}, "notes_on_the_results": {"notes": ["By its imaginary polar vibration the perfect crystal would distort at 0 K, and these numbers are for the undistorted form.", "Charges from +2 to −4 were calculated, in a supercell of 84 atoms whose images lie 9.5 Å apart. There, at one mean-value k-point, away from Γ, VASP relaxed 61 defect structures with PBEsol, and then, with r²SCAN, the best at each charge that the defect held. A relaxation stops, often at its first step in the second functional, once it is predicted to gain under 4 meV more in the first or 8 meV in the second, and that gain is counted. One that runs out of steps may have up to 50 meV left. The size correction (after Kumagai and Oba) uses a static permittivity taken as 156 to over 200 by axis. In our DFT code's perturbation theory with r²SCAN a polar vibration is imaginary, at 82i cm⁻¹, so the crystal has no static permittivity of its own, and that vibration is taken as real and very soft. Of three sites it is on the one that is lowest at a charge of −4, by 1.18 and 1.35 eV in PBEsol. Its other charges were started only there, and on another site its levels may differ.", "The band edges are HSE06's, by our DFT code, 3.6 eV apart. Aligned by the mean electrostatic potential, HSE06's valence-band top lies 0.65 eV below r²SCAN's, and its conduction-band bottom 0.44 eV above r²SCAN's, whose gap is 2.47 eV with the supercell's settings. Unless it is said below, a deep level stays put while those edges move, so its depth changes by that edge's shift.", "The defect's levels aren't settled, since the perfect crystal itself gains by the distortion that the defect sets off.", "What follows is what came out all the same, and none of it is settled. Started from the distortion around one of the defect's states, the perfect supercell falls by 0.18 eV in PBEsol, and each state's energy may hold a gain of that kind. As the Fermi level rises through the gap, the defect's charge goes from +2 to +1, then −4. (+2/+1) lies 0.27 eV above the valence-band top and 3.29 eV below the conduction-band bottom. (+1/−4) lies 1.14 eV above the valence-band top and 2.42 eV below the conduction-band bottom. It takes more than one electron at once (negative U), and there the charge 0 lies 0.02 eV higher, −1 lies 0.33 eV higher, −2 lies 0.12 eV higher and −3 lies 0.29 eV higher. But one of the defect's orbitals is on the border between those that move with their band edge and those that don't, which leaves its level (+2/+1) unsettled.", "At a charge of −4, its 6 nearest O (at first 1.91 to 1.99 Å away) move about 0.15 Å outwards. At a charge of +1, with one unpaired electron and 86% of the atoms' spin on three O, one O atom nearby moves 1.7 Å, into the empty site, and then has 2 O at 1.36 Å. At a charge of +2, one O atom nearby moves 1.3 Å towards the site, and then has 2 O at 1.36 Å.", "At a charge of −2 it can rearrange, but the best such structure that was found misses being stable by 0.12 eV where it comes nearest: its 6 nearest O (at first 1.91 to 1.99 Å away) move by 0.1 to 0.5 Å outwards, and two O have formed a bond of 1.50 Å.", "Formation energy, not settled: 2.68 eV with the Fermi level in mid-gap (3.83 eV at the valence-band top and −4.44 eV at the conduction-band bottom), under the conditions of growth that favour the defect most, with a chemical potential, counted from the element at 0 K, of −7.84 eV for Ti, in equilibrium with O₂ gas at 1000 K and 1 bar, solid La₂Ti₂O₇ from the Materials Project and solid La₂Ti₄O₁₁ (structure by analogy). Under the conditions that favour it least, it costs 6.10 eV more. Where the energy is below zero, the defect would form until it had moved the Fermi level. These energies put the crystal 31 meV per atom above its competing phases of other formulas, so it is taken as level with them, which narrows the chemical potentials' range or fixes them.", "At a charge of +1 the defect can capture an electron from the conduction-band bottom, which frees 2.40 eV. Its luminescence isn't settled, since its levels aren't, so these numbers are only for information. The atoms then move, by 3.6 amu^½ Å in mass-weighted distance, and give 1.08 eV to phonons, so the emission peaks at 1.32 eV. Of that relaxation, 0.32 eV is the correction for the cell's size, mostly for the ions' polarisation beyond it. The motion and its forces are only those within the cell. By the forces that set off that motion, the phonons' mean energy is 86 meV, and so the Huang–Rhys factor is 13. That makes the band 0.72 eV wide at half its height in the cold, and 0.75 eV at 300 K. The two states' parabolas cross 0.40 eV up, which is the classical barrier to capture without light. Any error in HSE06's gap passes into these energies. This capture is at the level (+1/0), 1.16 eV above the valence-band top and 2.40 eV below the conduction-band bottom. That isn't among the levels above, since the state at a charge of 0 misses being stable by 0.02 eV where it comes nearest. In that state, one O atom nearby moves 1.5 Å towards the site, and then has 2 O at 1.46 Å.", "At a charge of −2 or above, the vacancy's holes can bond the anions around it in many ways. So further starting structures brought those anions together, or moved one towards the empty site. The most promising new structures, if any, were also relaxed in r²SCAN, and count where it finds them clearly lower. A still lower one isn't ruled out. That near the valence-band top, and at so high a charge, (+2/+1) may not lie in the gap at all, given the error of the correction for the cell's size.", "Another form of this crystal is 1 meV per atom lower, so this one may be unstable to a distortion that this supercell can't hold."]}, "run_times": {"this_property": ["Our DFT code, r²SCAN single point (28 atoms, 36 k-points): 14 s on 4 vCPUs (Intel Xeon 6975P-C).", "Our DFT code, HSE06 single point with band energies (28 atoms, 36 k-points, bands at 3 k-points): 5.5 min on 16 vCPUs (AMD EPYC).", "Our DFT code, r²SCAN single point with band energies (28 atoms, 72 k-points, bands at 4 k-points): 16 s on 16 vCPUs (Intel Xeon).", "Our DFT code, r²SCAN DFPT Γ-point phonons, permittivity and Born charges with their ground state (28 atoms, 45 k-points, further k-points of its own for the field's response): 7 s on one H100 GPU.", "pydefect, finite-size charge corrections, 63 runs: 2 to 10 s each on 4 vCPUs, summing to 3.1 min.", "Its runs, timed or not, include those on the perfect crystal, and any on an element, but not those behind its hull of competing phases."]}}